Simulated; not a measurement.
{"material": "amorphous SiO₂/largely crystalline HfO₂ with an oxide layer of 75% C and 25% Al", "family": "dipole layers between amorphous silica and largely crystalline hafnia", "design": {"dopant": "C", "codopant": "Al", "share": 25}, "added_cations_1e14_per_cm2": {"Al": 1.81, "C": 5.44}, "method": "Learned potentials made this structure. NEP89 quenched the two films, and PET-MAD relaxed them, and then, with every mass set to 25 u, melted the middle of the stack at 5000 K, held it at 3200 K for 4.5 ps, cooled it to 1400 K in 9 ps and then to 100 K, and relaxed it. r²SCAN at 500 eV (PAW, Γ point, dipole correction) then relaxed it for up to 12 steps, towards 0.12 eV/Å. Atoms tagged 0 stayed where the potentials put them, and those tagged 2 moved as one body. The undoped stacks' and crystalline oxides' values were calculated beforehand in the DFT code, with the same PAW files. A threshold shift is the vacuum step of a blank, which is the same stack with a layer of HfO₂, less this stack's. In trials with C alone, no chain of bonds joined the silica to the hafnia in 12 of 16 cells. The shift of such a cell is that of two separate faces with the oxide between them, and not of a bonded gate stack. About half of the carbon was free CO₂.", "check_against_measurements": "This method missed its check: for six elements, differences between mean shifts were 0.32 V off, where 0.25 was allowed and predicting no change gives 0.44. That supports a large change's direction, and not its size. The other quantities are unchecked. Measured with Al alone, in other stacks: +40 mV for each 10¹⁴/cm² (Suarez-Segovia et al., IEEE Electron Device Letters), and +0.12 V for 0.56 nm of its oxide (Zheng et al., IEEE Transactions on Electron Devices, 2022). No measured shift was compared for C.", "limits": "There is no silicon channel, gate metal or fixed charge, and the layer was put at the interface by hand. The potentials have no explicit long-range electrostatics. PET-MAD's energies favour large dipoles more than r²SCAN's do, so it probably exaggerates differences between layers. The slab's free faces can set its gap. The melt's height is fixed by an assumed volume for each oxide, which the added thickness mostly repeats.", "note": "This is one small glass. Its step scatters from glass to glass by 0.6 to 1.2 V, depending on the layer, so only the mean of many is a prediction. A state's shares are as the DFT code divides it among the atoms, and another division would give other shares.", "zero_of_the_shifts": "The blank only adds HfO₂ to HfO₂, which should shift nothing, yet its vacuum step lies 0.26 ± 0.05 V from that of the stack with no layer, for an unknown cause. So the zero of these shifts is unsure by about that much, and those from the blank were mostly more negative than the measured ones.", "threshold_shift_of_all_cells_V": {"mean": -0.354, "standard_error": 0.119, "cells": 121, "mean_from_the_stack_with_no_layer": -0.088}, "r2SCAN": {"vacuum_step_hafnia_less_silica_eV": -1.339, "slab_gap_eV": 3.889, "highest_filled_state_shares": {"O": 0.94, "Si": 0.0, "Hf": 0.06, "Al": 0.0, "C": 0.0}, "lowest_empty_state_shares": {"O": 0.4, "Si": 0.0, "Hf": 0.6, "Al": 0.0, "C": 0.0}, "threshold_shift_V": -0.056, "largest_force_left_eV_per_angstrom": 1.714, "dopants": {"Al": {"effective_coordination_number": 3.91, "oxygen_bond_angstrom": 1.78, "share_of_its_oxygens_on_Si": 0.25, "share_of_its_oxygens_on_Hf": 0.88}, "C": {"effective_coordination_number": 2.22, "oxygen_bond_angstrom": 1.2, "share_of_its_oxygens_on_Si": 0.0, "share_of_its_oxygens_on_Hf": 0.43}}, "Si_O_Si_bridges": 44, "oxygens_on_one_Si": 8, "O_O_bonds": 0}, "structure_from_the_learned_potentials": {"cell_angstrom": [10.5, 10.5, 30.0], "elements": "O O Si O Si O O O O O Si Si O O O O O O O Si O O Si O O O O O Si O O O O Si O Si O Si O O Si O O O Si O O O Si O Si Si Si Si Si O O O O O O O O O Si Si Si Si O Si O Si O O O Hf O O O O O O O Hf Hf O O O O O Hf Hf O O O O O O Hf Hf O O Hf O Hf O O Hf Hf O Hf Hf O O Hf O Hf O O Hf O O O O O O Hf O Hf O O Hf O O O Hf O Hf Hf O O Hf Hf O O O O Al O O C O C O Al C C O C C O O O O O O O", "tags": "11101100100001111100010011001010101110101001101101000000001100000111111121221212111222211121221111211111122112211222122221212222112211121122211211111111111111111111111", "positions_angstrom": [[5.04, 7.398, 17.456], [10.282, 4.558, 9.612], [1.217, 0.697, 9.328], [2.556, 7.418, 8.774], [9.182, 5.574, 17.101], [6.423, 0.636, 12.229], [2.048, 0.667, 7.947], [3.734, 3.728, 6.013], [10.033, 1.706, 16.966], [0.396, 8.59, 7.729], [4.088, 7.032, 8.423], [5.14, 9.681, 6.894], [4.251, 5.845, 7.336], [0.028, 2.394, 14.345], [2.299, 1.617, 13.057], [7.056, 3.582, 12.328], [0.289, 7.159, 10.054], [1.105, 5.239, 11.763], [7.866, 5.01, 7.624], [4.957, 4.532, 6.697], [5.914, 10.472, 8.096], [8.298, 10.417, 9.275], [1.022, 4.642, 8.587], [4.654, 8.32, 7.633], [3.306, 3.439, 11.546], [6.217, 9.349, 10.305], [7.579, 8.41, 7.925], [7.849, 2.363, 8.363], [7.458, 1.953, 12.398], [9.134, 9.117, 5.852], [7.926, 1.83, 13.932], [1.551, 3.405, 7.675], [7.072, 4.411, 9.932], [1.189, 8.236, 9.077], [4.094, 0.59, 11.375], [10.353, 5.728, 10.79], [4.87, 8.507, 12.068], [7.139, 3.821, 8.443], [3.618, 6.065, 11.745], [9.204, 5.132, 5.481], [2.613, 4.892, 11.176], [6.347, 9.361, 5.819], [3.873, 10.435, 6.221], [2.349, 4.928, 9.547], [5.382, 10.056, 11.526], [7.524, 7.031, 5.738], [6.302, 6.128, 11.846], [10.278, 1.414, 9.127], [2.306, 0.413, 6.363], [1.938, 1.62, 10.414], [7.704, 5.474, 6.075], [7.001, 9.549, 8.919], [0.225, 5.644, 5.869], [2.143, 3.384, 6.133], [7.676, 8.526, 6.299], [5.615, 3.677, 7.914], [6.231, 4.824, 5.669], [2.024, 1.841, 5.63], [4.966, 6.897, 9.76], [8.431, 1.849, 11.053], [0.423, 7.21, 5.413], [0.58, 5.734, 7.462], [1.295, 9.807, 5.697], [1.266, 4.502, 5.304], [0.193, 8.676, 6.137], [4.956, 6.957, 11.392], [7.352, 4.922, 11.424], [8.7, 1.456, 9.486], [8.878, 5.592, 11.503], [2.981, 1.811, 11.615], [2.284, 3.336, 15.18], [1.585, 2.046, 14.446], [9.236, 6.856, 22.861], [3.663, 3.085, 20.538], [7.487, 9.609, 24.635], [5.739, 8.32, 24.255], [3.876, 0.272, 20.957], [2.241, 4.336, 22.672], [5.969, 5.595, 14.89], [3.991, 1.926, 24.694], [0.848, 7.742, 19.24], [7.752, 6.99, 14.396], [5.536, 4.835, 18.794], [9.243, 3.078, 24.259], [0.488, 0.492, 23.161], [5.745, 4.328, 22.675], [0.492, 1.926, 24.688], [3.747, 8.254, 20.168], [2.219, 2.372, 18.054], [7.486, 4.862, 20.9], [9.237, 8.321, 24.254], [2.32, 1.616, 20.084], [3.984, 9.61, 24.629], [7.488, 7.169, 24.682], [2.356, 5.412, 18.594], [7.392, 2.284, 17.238], [4.126, 5.551, 20.976], [4.689, 3.336, 16.766], [7.488, 5.737, 23.155], [5.64, 3.942, 20.615], [7.165, 0.314, 20.927], [6.069, 2.406, 19.405], [5.585, 9.621, 20.49], [0.96, 0.45, 21.034], [2.012, 9.235, 20.567], [3.986, 7.171, 24.681], [3.988, 4.366, 24.627], [2.233, 4.6, 20.611], [8.918, 2.514, 15.547], [0.484, 9.612, 24.626], [3.987, 5.739, 23.155], [4.595, 6.687, 19.217], [2.154, 10.41, 18.873], [7.493, 1.924, 24.696], [3.989, 0.492, 23.167], [0.49, 4.367, 24.623], [1.149, 0.697, 17.218], [5.742, 9.579, 22.677], [2.239, 6.859, 22.857], [5.743, 3.074, 24.262], [2.241, 1.606, 22.873], [7.858, 6.438, 17.409], [5.738, 6.853, 22.865], [8.859, 2.443, 19.954], [2.236, 9.582, 22.671], [9.241, 4.331, 22.672], [2.242, 3.078, 24.257], [5.742, 1.603, 22.88], [2.897, 3.858, 16.915], [0.968, 3.11, 20.361], [9.239, 1.607, 22.875], [7.49, 0.49, 23.168], [0.495, 5.54, 21.021], [6.24, 7.693, 19.786], [3.039, 5.954, 15.86], [2.238, 8.323, 24.251], [8.479, 9.012, 16.91], [6.846, 8.112, 17.836], [0.488, 5.741, 23.15], [7.493, 4.365, 24.63], [9.233, 9.582, 22.675], [9.377, 4.201, 20.511], [7.739, 1.13, 19.076], [0.489, 7.171, 24.677], [8.849, 4.422, 16.035], [9.264, 10.225, 18.599], [0.088, 6.345, 16.756], [6.039, 3.273, 17.818], [9.159, 7.589, 19.881], [6.169, 9.236, 15.769], [10.298, 7.858, 20.176], [4.783, 0.514, 15.251], [9.454, 9.533, 17.517], [0.414, 7.956, 13.331], [0.737, 6.201, 18.358], [6.866, 6.284, 14.635], [3.086, 7.05, 15.468], [9.496, 9.649, 14.039], [5.471, 10.134, 15.51], [10.2, 8.797, 13.692], [6.298, 10.015, 18.624], [9.8, 5.054, 18.633], [1.263, 9.645, 9.874], [0.13, 9.414, 17.04], [0.317, 8.279, 21.259], [1.883, 0.781, 15.447], [3.124, 8.132, 15.089]]}, "structure_after_r2SCAN": {"cell_angstrom": [10.5, 10.5, 30.0], "elements": "O O Si O Si O O O O O Si Si O O O O O O O Si O O Si O O O O O Si O O O O Si O Si O Si O O Si O O O Si O O O Si O Si Si Si Si Si O O O O O O O O O Si Si Si Si O Si O Si O O O Hf O O O O O O O Hf Hf O O O O O Hf Hf O O O O O O Hf Hf O O Hf O Hf O O Hf Hf O Hf Hf O O Hf O Hf O O Hf O O O O O O Hf O Hf O O Hf O O O Hf O Hf Hf O O Hf Hf O O O O Al O O C O C O Al C C O C C O O O O O O O", "tags": "11101100100001111100010011001010101110101001101101000000001100000111111121221212111222211121221111211111122112211222122221212222112211121122211211111111111111111111111", "positions_angstrom": [[5.755, 6.493, 17.17], [10.282, 4.542, 9.606], [1.216, 0.684, 9.314], [2.556, 7.418, 8.774], [9.799, 4.75, 16.934], [6.45, 0.621, 12.157], [2.048, 0.667, 7.947], [3.734, 3.728, 6.013], [10.14, 0.458, 17.003], [0.396, 8.59, 7.729], [4.088, 7.032, 8.423], [5.14, 9.681, 6.894], [4.251, 5.845, 7.336], [0.307, 1.274, 14.321], [2.611, 1.275, 12.932], [7.101, 3.543, 12.32], [0.299, 7.144, 10.054], [1.11, 5.187, 11.75], [7.866, 5.01, 7.624], [4.957, 4.532, 6.697], [5.914, 10.472, 8.096], [8.294, 10.422, 9.258], [1.022, 4.642, 8.587], [4.654, 8.32, 7.633], [3.318, 3.372, 11.532], [6.275, 9.257, 10.297], [7.579, 8.41, 7.925], [7.849, 2.363, 8.363], [7.513, 1.911, 12.318], [9.134, 9.117, 5.852], [8.13, 1.705, 13.782], [1.551, 3.405, 7.675], [7.056, 4.396, 9.935], [1.189, 8.236, 9.077], [4.215, 0.562, 11.103], [10.365, 5.709, 10.784], [4.898, 8.483, 12.041], [7.139, 3.821, 8.443], [3.634, 6.001, 11.743], [9.204, 5.132, 5.481], [2.618, 4.836, 11.17], [6.347, 9.361, 5.819], [3.873, 10.435, 6.221], [2.355, 4.91, 9.546], [5.429, 10.013, 11.462], [7.524, 7.031, 5.738], [6.3, 6.086, 11.864], [10.29, 1.404, 9.08], [2.306, 0.413, 6.363], [1.947, 1.607, 10.387], [7.704, 5.474, 6.075], [7.001, 9.549, 8.919], [0.225, 5.644, 5.869], [2.143, 3.384, 6.133], [7.676, 8.526, 6.299], [5.615, 3.677, 7.914], [6.231, 4.824, 5.669], [2.024, 1.841, 5.63], [4.96, 6.866, 9.762], [8.476, 1.856, 10.993], [0.423, 7.21, 5.413], [0.58, 5.734, 7.462], [1.295, 9.807, 5.697], [1.266, 4.502, 5.304], [0.193, 8.676, 6.137], [4.96, 6.915, 11.39], [7.369, 4.904, 11.421], [8.719, 1.451, 9.437], [8.882, 5.586, 11.48], [3.099, 1.723, 11.489], [2.359, 2.694, 15.132], [1.914, 1.323, 14.37], [10.002, 5.834, 22.535], [4.353, 2.093, 20.073], [8.252, 8.586, 24.308], [6.505, 7.298, 23.929], [4.559, -0.714, 20.604], [3.006, 3.314, 22.345], [6.458, 4.068, 15.295], [4.756, 0.904, 24.367], [1.592, 6.856, 18.982], [7.903, 5.648, 14.35], [6.232, 3.823, 18.459], [10.008, 2.055, 23.933], [1.254, -0.53, 22.834], [6.51, 3.306, 22.348], [1.258, 0.904, 24.362], [4.529, 7.239, 19.86], [2.429, 1.445, 17.836], [8.21, 3.858, 20.582], [10.003, 7.298, 23.927], [2.938, 0.642, 19.774], [4.749, 8.588, 24.303], [8.253, 6.146, 24.355], [2.906, 4.387, 18.318], [7.74, 1.277, 16.828], [4.891, 4.544, 20.645], [4.956, 2.135, 16.732], [8.254, 4.715, 22.829], [6.383, 2.934, 20.303], [7.97, -0.675, 20.491], [6.835, 1.407, 19.123], [6.352, 8.756, 20.097], [1.668, -0.582, 20.726], [2.808, 8.236, 20.228], [4.751, 6.148, 24.355], [4.754, 3.343, 24.3], [2.987, 3.634, 20.311], [9.244, 1.664, 15.421], [1.249, 8.589, 24.299], [4.752, 4.717, 22.829], [5.578, 5.779, 18.972], [2.728, 9.455, 18.504], [8.258, 0.902, 24.37], [4.754, -0.53, 22.841], [1.256, 3.345, 24.296], [1.53, -0.254, 17.005], [6.508, 8.556, 22.35], [3.004, 5.836, 22.531], [6.508, 2.052, 23.935], [3.007, 0.584, 22.546], [8.556, 5.721, 17.209], [6.504, 5.83, 22.538], [9.569, 1.471, 19.504], [3.001, 8.56, 22.345], [10.006, 3.309, 22.345], [3.007, 2.056, 23.931], [6.507, 0.581, 22.553], [3.264, 2.931, 16.815], [1.65, 2.131, 20.228], [10.004, 0.585, 22.549], [8.255, -0.533, 22.842], [1.248, 4.564, 20.684], [7.117, 6.917, 19.375], [3.722, 5.022, 15.721], [3.003, 7.3, 23.924], [9.024, 8.074, 15.881], [7.49, 7.44, 17.314], [1.253, 4.719, 22.823], [8.258, 3.342, 24.303], [9.998, 8.56, 22.348], [10.121, 3.176, 20.216], [8.497, 0.17, 18.551], [1.254, 6.149, 24.351], [9.428, 3.507, 15.985], [9.348, 8.591, 18.05], [0.71, 5.476, 16.559], [6.466, 2.24, 17.547], [9.977, 6.522, 19.796], [6.474, 8.401, 15.316], [11.098, 6.869, 20.037], [5.244, -0.239, 14.694], [9.865, 8.382, 16.811], [-0.03, 7.704, 13.217], [1.37, 5.295, 18.158], [7.192, 4.849, 14.829], [3.716, 6.085, 15.246], [8.831, 9.364, 13.374], [5.85, 9.339, 15.012], [9.647, 8.524, 13.304], [6.781, 9.228, 18.185], [10.434, 4.151, 18.408], [1.246, 9.642, 9.876], [0.61, 8.457, 16.596], [1.21, 7.24, 21.091], [2.4, 0.067, 15.308], [3.722, 7.125, 14.756]]}, "run_times": ["melt and quench of 2 cells with the learned potential PET-MAD, 64 runs (167 atoms): 2,160 to 5,905 s each on 4 vCPUs (AMD EPYC, Intel Xeon).", "r²SCAN relaxation, 125 runs (167 atoms): 148 to 845 s each on 16 vCPUs (AMD EPYC, Intel Xeon).", "HSE06 single point, 4 runs (167 atoms): 375 to 515 s each on 16 vCPUs (AMD EPYC)."]}